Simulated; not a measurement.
{"formula": "Ba8Te4Se3S", "space_group": "R-3m", "property": "relaxed structure and formation energy", "method": {"name": "r²SCAN+rVV10", "program": "dft", "known_error": "On compounds with a large volume per atom in our tests, it missed measured formation enthalpies by 0.06 eV per atom and volumes by 1.7% on average. Its competing phases and elements may have used any of our builds. Put on one zero, their energies agreed within 0.13 meV per atom in nine of ten, but about one magnetic run in fifty ended in another state."}, "notes": ["A learned potential took the relaxation's first steps, and DFT finished it. No distortion of lower symmetry was looked for, except any that an order of spins or orbitals brings, so the crystal may be unstable against one.", "The values with spin–orbit coupling rest on a further run, with no atom moved. All the others leave it out.", "The hull is built from a list of measured and predicted phases of these elements, in the same method. Most of those were relaxed by a learned potential and then loosely by DFT, which in a few left the potential's cell as it was.", "A label such as Ba1 counts that element's sites, in the structure's order.", "Our list of phases has no other structure of this formula, so none was compared.", "The gap in r²SCAN+rVV10 is typically 20 to 30% too narrow, by our tests.", "With spin–orbit coupling a gap in r²SCAN+rVV10 is usually too narrow, so it needn't be nearer the real one than the gap without."], "caution": "Some of these results are doubtful; see the notes after them.", "structure": {"cell": {"a": 9.579, "c": 23.565}, "sites": [["Ba", "6c", 0, 0, 0.245], ["Ba", "18h", 0.1648, 0.8352, 0.5775], ["Te", "3a", 0, 0, 0], ["Te", "9e", 0.5, 0, 0], ["Se", "9d", 0.5, 0, 0.5], ["S", "3b", 0, 0, 0.5]], "relaxed_in": "r²SCAN+rVV10", "before_relaxation": {"source": "a calculated one from the Alexandria database", "space_group": "R-3m", "cell": {"a": 9.678, "c": 23.849}, "sites": [["Ba", "6c", 0, 0, 0.2451], ["Ba", "18h", 0.1648, 0.8352, 0.5777], ["Te", "3a", 0, 0, 0], ["Te", "9e", 0.5, 0, 0], ["Se", "9d", 0.5, 0, 0.5], ["S", "3b", 0, 0, 0.5]]}}, "values": {"formation_energy_eV_per_atom": -2.242, "energy_above_hull_meV_per_atom": 19, "cohesive_energy_eV_per_atom": 4.68, "band_gap_eV": 1.94, "density_g_per_cm3": 5.0, "volume_Å3_per_atom": 39.01, "magnetic_order": "none", "formation_energy_with_spin_orbit_eV_per_atom": -2.239, "band_gap_with_spin_orbit_eV": 1.71, "dimensions_of_bonding": 3, "is_polar": false, "nearest_neighbours_Å": {"Ba–S": 3.29, "Ba–Se": 3.32, "Ba–Te": 3.46}, "neighbours": {"Ba1": "3 Se at 3.32 Å and 3 Te at 3.46 Å [BaSe₃Te₃ octahedron]", "Ba2": "1 S at 3.29 Å, 2 Se at 3.33 Å and 3 Te (2 at 3.46 and 1 at 3.50 Å) [BaSSe₂Te₃ octahedron]", "Te1": "6 Ba at 3.50 Å", "Te2": "6 Ba at 3.46 Å", "Se": "6 Ba (2 at 3.32 and 4 at 3.33 Å)", "S": "6 Ba at 3.29 Å"}, "lowest_mixture_of_other_formulas": [{"formula": "BaTe", "space_group": "Fm-3m", "share_of_atoms": 0.5, "formation_energy_eV_per_atom": -2.114, "structure_is_from": "the Materials Project"}, {"formula": "BaSe", "space_group": "Fm-3m", "share_of_atoms": 0.375, "formation_energy_eV_per_atom": -2.395, "structure_is_from": "the Materials Project"}, {"formula": "BaS", "space_group": "Fm-3m", "share_of_atoms": 0.125, "formation_energy_eV_per_atom": -2.448, "structure_is_from": "the Materials Project"}], "energy_above_that_mixture_meV_per_atom": 19}, "notes_on_the_results": {"notes": ["Through its 3 Te and 3 Se, Ba1 shares edges with 12 Ba, and corners with 6 Ba (Ba–Se/Te–Ba 180°). Through its 3 Te, 2 Se and 1 S, Ba2 shares edges with 12 Ba, and corners with 6 Ba (Ba–S/Se/Te–Ba 180°).", "The formation energy is relative to bcc Ba, trigonal Te, trigonal Se and orthorhombic S₈.", "No moments survive from a start with parallel spins.", "Whether the band gap is direct is left open, since the calculated cell is nearly 4 copies of a smaller one, whose bands it folds together."]}, "run_times": {"relaxation_and_ground_state": ["The learned potential PET-MAD, first guess at the structure, which DFT may not use (16 atoms): 10 s on 4 vCPUs (Intel Xeon).", "r²SCAN+rVV10 single point, 2 runs (16 atoms): 17 s (2×2×2 k-mesh) and 28 s (16 k-points, spin-polarised) on 4 vCPUs (AMD EPYC).", "r²SCAN+rVV10 relaxation, 2 runs (16 atoms): 10 s (16 k-points, 4 steps) and 10 s (4×4×4 k-mesh, 2 steps) on 16 vCPUs (AMD EPYC).", "r²SCAN+rVV10 single point with band energies (16 atoms, 16 k-points, bands at 26 k-points): 16 s on 16 vCPUs (AMD EPYC).", "r²SCAN+rVV10 single point with band energies (16 atoms, 16 k-points, bands at 3 k-points): 18 s on 4 vCPUs (AMD EPYC).", "r²SCAN+rVV10+SOC single point with band energies, 2 runs (16 atoms, 2×2×2 k-mesh): 18 s (bands at 8 k-points) and 22 s (with a search for the band edges over many further k-points) on 16 vCPUs (AMD EPYC).", "Together these used 25 vCPU-minutes."]}}